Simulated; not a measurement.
{"formula": "MgZn2O3", "space_group": "Imm2", "property": "point defect", "of": {"defect": "Mg vacancy"}, "method": {"name": "HSE06 supercell at one k-point, with the atoms held where r²SCAN left them after a search in PBEsol, and corrected for its size", "program": "VASP 6.6.1, with our DFT code for the band gap and the permittivities, and pydefect 0.10.1 for the correction", "known_error": "This sort of defect wasn't checked systematically, but donors' levels deeper than 0.1 eV were 0.3 eV from measured ones on average, and anion vacancies' 0.5 eV; it binds localised holes less deeply than our study in r²SCAN, by up to 2 eV in the widest gaps."}, "notes": ["Charges from +4 to −2 were calculated, in a supercell of 54 atoms whose images lie 9.6 Å apart. There, at one mean-value k-point, away from Γ, VASP relaxed 37 defect structures with PBEsol, and then, with r²SCAN, the best at each charge that the defect held. A relaxation stops, often at its first step in the second functional, once it is predicted to gain under 4 meV more in the first or 8 meV in the second, and that gain is counted. One that runs out of steps may have up to 50 meV left. The size correction (after Kumagai and Oba) uses a static permittivity of 7.5 to 7.8 by axis.", "At a charge of 0 or above, the vacancy's holes can bond the anions around it in many ways. So further starting structures brought those anions together, or moved one towards the empty site. The most promising new structures, if any, were also relaxed in r²SCAN, and count where it finds them clearly lower. A still lower one isn't ruled out.", "Each charge's spin was chosen at a k-point that splits degenerate levels, and in PBEsol unless another came close there, so a higher one may be the true one. Only the nearest neighbours are listed, so longer bonds may be left out.", "The remaining notes are on the crystal's structure and ground state.", "The gap of an oxide of Zn, Cd, In or tetravalent Sn in r²SCAN is often half the real one."], "caution": "Some of these results are doubtful; see the notes after them.", "structure": {"cell": {"a": 3.231, "b": 9.662, "c": 4.536}, "sites": [["Mg", "2a", 0, 0, 0], ["Zn", "4d", 0, 0.3333, 0.9961], ["O", "2b", 0, 0.5, 0.7443], ["O", "4d", 0, 0.1656, 0.7481]], "relaxed_in": "r²SCAN", "starting_structure": "a calculated one from the Alexandria database"}, "values": {"host_band_gap_eV": 3.21, "stable_charges": [2, 0, -1, -2], "transition_levels": [{"charges": "+2/0", "above_valence_band_eV": 0.52, "below_conduction_band_eV": 2.68}, {"charges": "0/-1", "above_valence_band_eV": 1.14, "below_conduction_band_eV": 2.07}, {"charges": "-1/-2", "above_valence_band_eV": 1.8, "below_conduction_band_eV": 1.41}]}, "ground_state": {"method": "r²SCAN", "program": "our DFT code", "energy_above_hull_meV_per_atom": 47, "magnetic_order": "none"}, "notes_on_the_results": {"notes": ["VASP then ran HSE06 on seven of the defect's structures and on the perfect cell, with the atoms held. Those are the states that were stable in r²SCAN or might become so, and the hybrid hasn't tested any other charge. The valence-band top is the perfect cell's highest level, moved by r²SCAN's step from its k-point to the true top, and the gap of 3.2 eV is HSE06's by our DFT code.", "A hybrid can put a charge's structures and spins in another order than r²SCAN does, and tends to favour bonds between anions. So any other one that r²SCAN had relaxed was to be repeated too, if by r²SCAN's differences of energy it would come within 0.2 eV of being stable in HSE06, within 0.5 eV at a charge that HSE06 hadn't yet run, or within 0.8 eV where it has more such bonds than r²SCAN's choice. That added two runs, at a charge of +2 and 0. For the charge of +2, a state with one more such bond and no unpaired electron lies 0.10 eV below the first one that HSE06 ran, and takes its place. r²SCAN had put it 0.38 eV above its own choice.", "As the Fermi level rises through the gap, the defect's charge goes from +2 to 0, then −1, then −2. (+2/0) lies 0.52 eV above the valence-band top and 2.68 eV below the conduction-band bottom. It takes more than one electron at once (negative U), and there the charge +1 lies 0.33 eV higher. (0/−1) lies 1.14 eV above the valence-band top and 2.07 eV below the conduction-band bottom. (−1/−2) lies 1.80 eV above the valence-band top and 1.41 eV below the conduction-band bottom.", "Counting from the valence-band top, the study from r²SCAN's energies, in the same gap, has (+2/−1) unsettled at 0.61 eV; (−1/−2) at 2.17 eV. That study's energy at a charge of −1 isn't plain r²SCAN's, whose self-interaction tends to spread a carrier. The trapped hole's energy is taken from its orbital, as calculated in the same structure without that carrier.", "At a charge of −2, its 4 nearest O (at first 1.96 Å away) move about 0.15 Å outwards. At a charge of −1, with one unpaired electron and 66% of the atoms' spin on one O, its 4 nearest O (at first 1.96 Å away) move about 0.2 Å outwards. At a charge of 0, with two unpaired electrons and 76% of the atoms' spin on four O, its 4 nearest O (at first 1.96 Å away) move about 0.2 Å outwards. At a charge of +2, one O atom nearby moves 2.0 Å, into the empty site, and then has 2 O at 1.47 to 1.51 Å.", "At a charge of +2, HSE06 leaves a force of 1.1 eV/Å, net of any in the perfect cell, on an atom, so that state might gain up to some tenths of an eV by relaxing. With self-interaction taken out, the study in r²SCAN traps a hole 2.17 eV from the valence-band top, at a charge of −1. Methods can differ by half an eV or more on such a carrier, even on one structure.", "HSE06 often makes so wide a gap too narrow, by a few tenths of an eV or, in the widest, by over 2 eV, so levels may lie further from one edge or both than is given, and one just inside the true gap may be missed."]}, "run_times": {"this_property": ["Our DFT code, r²SCAN single point (6 atoms, 128 k-points): 6 s on 4 vCPUs (AMD EPYC).", "Our DFT code, HSE06 single point with band energies (6 atoms, 135 k-points, bands at 1 k-point): 20 s on 16 vCPUs (AMD EPYC).", "Our DFT code, r²SCAN single point with band energies (6 atoms, 243 k-points, bands at 4 k-points): 9 s on 4 vCPUs (AMD EPYC).", "Our DFT code, r²SCAN DFPT Γ-point phonons, permittivity and Born charges with their ground state (6 atoms, 192 k-points, further k-points of its own for the field's response): 48 s on 4 vCPUs (Intel Xeon 6975P-C).", "pydefect, finite-size charge corrections, 49 runs: 2 to 3 s each on 4 vCPUs, summing to 2.2 min.", "Its runs, timed or not, include those on the perfect crystal, and the semilocal search for the defect's structures."]}}